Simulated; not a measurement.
{"material": "amorphous SiO₂/largely crystalline HfO₂ with an oxide layer of 75% Na and 25% Ta", "family": "dipole layers between amorphous silica and largely crystalline hafnia", "design": {"dopant": "Na", "codopant": "Ta", "share": 25}, "added_cations_1e14_per_cm2": {"Na": 5.44, "Ta": 1.81}, "method": "Learned potentials made this structure. NEP89 quenched the two films, and PET-MAD relaxed them, and then, with every mass set to 25 u, melted the middle of the stack at 5000 K, held it at 3200 K for 4.5 ps, cooled it to 1400 K in 9 ps and then to 100 K, and relaxed it. r²SCAN at 500 eV (PAW, Γ point, dipole correction) then relaxed it for up to 12 steps, towards 0.12 eV/Å. Atoms tagged 0 stayed where the potentials put them, and those tagged 2 moved as one body. The undoped stacks' and crystalline oxides' values were calculated beforehand in the DFT code, with the same PAW files. A threshold shift is the vacuum step of a blank, which is the same stack with a layer of HfO₂, less this stack's.", "check_against_measurements": "This method missed its check: for six elements, differences between mean shifts were 0.32 V off, where 0.25 was allowed and predicting no change gives 0.44. That supports a large change's direction, and not its size. The other quantities are unchecked. No measured shift was compared for Na.", "limits": "There is no silicon channel, gate metal or fixed charge, and the layer was put at the interface by hand. The potentials have no explicit long-range electrostatics. PET-MAD's energies favour large dipoles more than r²SCAN's do, so it probably exaggerates differences between layers. The slab's free faces can set its gap. The melt's height is fixed by an assumed volume for each oxide, which the added thickness mostly repeats.", "note": "This is one small glass. Its step scatters from glass to glass by 0.6 to 1.2 V, depending on the layer, so only the mean of many is a prediction. A state's shares are as the DFT code divides it among the atoms, and another division would give other shares.", "zero_of_the_shifts": "The blank only adds HfO₂ to HfO₂, which should shift nothing, yet its vacuum step lies 0.26 ± 0.05 V from that of the stack with no layer, for an unknown cause. So the zero of these shifts is unsure by about that much, and those from the blank were mostly more negative than the measured ones.", "threshold_shift_of_all_cells_V": {"mean": -1.334, "standard_error": 0.088, "cells": 127, "mean_from_the_stack_with_no_layer": -1.066}, "r2SCAN": {"vacuum_step_hafnia_less_silica_eV": 0.314, "slab_gap_eV": 4.083, "highest_filled_state_shares": {"O": 0.94, "Si": 0.05, "Hf": 0.0, "Na": 0.01, "Ta": 0.0}, "lowest_empty_state_shares": {"O": 0.66, "Si": 0.2, "Hf": 0.01, "Na": 0.09, "Ta": 0.03}, "threshold_shift_V": -0.768, "largest_force_left_eV_per_angstrom": 0.082, "dopants": {"Na": {"effective_coordination_number": 3.46, "oxygen_bond_angstrom": 2.399, "share_of_its_oxygens_on_Si": 0.35, "share_of_its_oxygens_on_Hf": 0.55}, "Ta": {"effective_coordination_number": 4.68, "oxygen_bond_angstrom": 1.906, "share_of_its_oxygens_on_Si": 0.33, "share_of_its_oxygens_on_Hf": 0.33}}, "Si_O_Si_bridges": 46, "oxygens_on_one_Si": 4, "O_O_bonds": 0}, "structure_from_the_learned_potentials": {"cell_angstrom": [10.5, 10.5, 29.0], "elements": "O O Si Si Si O O O Si O O Si O O Si O Si O Si Si O O O O O Si O Si O O O O Si O Si Si O O Si O O O O Si O O O O O O Si O O Si O O O O O O Si O Si O Si Si O O O Si Si O O O O O O O Hf O O Hf O Hf O Hf Hf O Hf O Hf Hf O O Hf O O O Hf O O O O O O Hf O O Hf O O Hf O O Hf O Hf O Hf O Hf Hf Hf O Hf O Hf O O O Hf O O O O O O O O O Hf O O Hf Na Ta O O Na O Na O O Na O O Na Na Ta O", "tags": "1110001110011001101110100001111000000010001001111010111100111110101110002211112111212211122112112221222112211121111121111221221112121211221111121111111111111111", "positions_angstrom": [[4.996, 9.256, 10.734], [9.582, 0.564, 10.821], [0.747, 6.454, 10.958], [5.177, 0.056, 6.992], [10.236, 8.836, 7.378], [8.065, 0.122, 8.691], [3.16, 3.749, 12.209], [1.941, 10.09, 10.362], [6.229, 1.082, 12.744], [1.141, 4.42, 7.772], [4.697, 5.555, 5.811], [2.165, 3.849, 10.943], [9.809, 1.377, 15.514], [2.021, 5.082, 5.407], [1.091, 3.98, 6.205], [1.614, 7.668, 11.602], [4.73, 9.015, 12.306], [6.965, 6.523, 6.955], [9.014, 9.937, 9.796], [6.036, 4.609, 9.746], [1.057, 6.469, 9.379], [5.476, 10.496, 8.555], [7.511, 4.33, 10.168], [4.266, 1.364, 6.593], [8.49, 2.088, 6.962], [3.159, 6.142, 5.937], [2.283, 10.496, 5.621], [5.269, 0.245, 10.115], [0.986, 4.886, 11.437], [10.223, 2.001, 12.772], [5.43, 6.014, 10.459], [9.384, 10.019, 6.582], [2.674, 8.983, 6.135], [4.204, 9.258, 6.713], [2.622, 1.268, 6.605], [8.585, 3.684, 6.618], [8.774, 4.814, 7.799], [2.877, 6.382, 7.524], [2.394, 1.039, 9.772], [6.706, 0.15, 6.386], [2.934, 7.616, 5.253], [1.292, 8.655, 6.967], [0.831, 10.082, 12.643], [8.154, 0.487, 7.113], [1.854, 2.555, 6.027], [8.255, 8.895, 10.767], [2.872, 4.614, 9.693], [4.964, 7.476, 12.705], [5.122, 3.456, 10.515], [9.471, 7.399, 7.185], [4.776, 3.569, 12.063], [7.084, 4.106, 6.028], [7.343, 6.795, 12.046], [9.973, 0.427, 12.416], [6.409, 0.925, 11.091], [3.197, 9.368, 12.685], [10.009, 3.853, 5.772], [5.543, 4.683, 8.175], [5.496, 10.165, 13.142], [8.039, 6.864, 9.317], [8.303, 7.272, 10.83], [5.47, 4.868, 12.807], [1.877, 9.264, 11.761], [2.164, 1.002, 8.165], [5.799, 6.271, 12.007], [2.068, 5.464, 8.588], [1.659, 2.37, 10.436], [3.933, 1.158, 10.234], [5.108, 2.275, 12.97], [8.352, 6.4, 7.817], [6.032, 5.204, 6.701], [10.206, 9.215, 8.958], [9.38, 3.331, 22.102], [1.874, 10.191, 21.483], [9.783, 0.11, 18.149], [6.679, 9.661, 15.331], [4.548, 8.702, 16.526], [9.743, 6.718, 18.025], [3.316, 8.592, 21.932], [9.206, 9.045, 16.018], [7.735, 3.539, 17.462], [9.065, 8.664, 18.076], [9.958, 8.675, 23.747], [5.869, 3.734, 20.804], [1.904, 1.596, 23.408], [3.085, 1.555, 21.745], [6.056, 10.285, 17.274], [4.93, 5.621, 20.838], [5.849, 6.925, 16.595], [4.133, 3.373, 21.898], [8.691, 1.412, 21.897], [0.577, 0.118, 19.751], [7.938, 8.87, 19.979], [6.815, 4.748, 22.643], [5.941, 0.096, 20.779], [10.129, 3.467, 18.092], [9.77, 7.025, 21.861], [7.217, 7.738, 23.673], [5.942, 6.612, 22.722], [4.554, 1.08, 16.88], [9.885, 10.166, 21.607], [1.509, 3.547, 21.609], [1.985, 8.643, 23.562], [6.779, 2.011, 21.387], [4.452, 1.384, 20.106], [0.631, 6.918, 23.322], [1.728, 6.807, 21.623], [1.91, 1.766, 19.937], [6.314, 7.63, 19.639], [2.356, 5.16, 19.854], [1.897, 5.022, 23.631], [3.497, 1.75, 18.406], [9.723, 1.743, 20.083], [7.044, 8.454, 17.665], [8.563, 1.852, 18.174], [6.955, 6.302, 15.229], [8.724, 5.235, 21.863], [6.925, 6.108, 18.296], [0.977, 3.563, 19.552], [4.644, 7.021, 18.561], [0.991, 6.863, 19.61], [3.028, 5.168, 21.923], [0.516, 3.38, 23.302], [0.185, 8.661, 19.454], [8.387, 8.534, 22.268], [9.9, 1.415, 23.59], [3.307, 8.595, 18.161], [10.214, 5.188, 20.076], [7.404, 6.814, 21.236], [7.384, 10.328, 22.266], [3.885, 5.126, 18.408], [9.921, 5.206, 23.643], [9.743, 4.371, 14.869], [5.401, 8.383, 21.485], [7.763, 4.314, 20.185], [1.792, 3.04, 14.97], [3.946, 6.758, 22.983], [4.312, 0.016, 22.17], [7.596, 1.001, 16.603], [2.341, 10.429, 18.297], [8.597, 4.986, 18.494], [4.958, 3.575, 18.952], [2.46, 3.481, 17.995], [0.692, 10.265, 23.196], [3.9, 10.354, 14.945], [8.335, 10.466, 15.105], [8.989, 10.01, 13.303], [7.424, 1.436, 13.717], [9.089, 3.006, 10.717], [5.147, 9.484, 19.105], [0.808, 5.287, 16.451], [2.064, 6.949, 17.872], [9.736, 6.769, 11.372], [3.816, 3.931, 14.95], [4.442, 5.41, 16.517], [6.983, 0.83, 18.994], [7.454, 4.083, 15.242], [8.565, 7.3, 14.197], [0.061, 2.779, 14.548], [2.795, 8.196, 20.061]]}, "structure_after_r2SCAN": {"cell_angstrom": [10.5, 10.5, 29.0], "elements": "O O Si Si Si O O O Si O O Si O O Si O Si O Si Si O O O O O Si O Si O O O O Si O Si Si O O Si O O O O Si O O O O O O Si O O Si O O O O O O Si O Si O Si Si O O O Si Si O O O O O O O Hf O O Hf O Hf O Hf Hf O Hf O Hf Hf O O Hf O O O Hf O O O O O O Hf O O Hf O O Hf O O Hf O Hf O Hf O Hf Hf Hf O Hf O Hf O O O Hf O O O O O O O O O Hf O O Hf Na Ta O O Na O Na O O Na O O Na Na Ta O", "tags": "1110001110011001101110100001111000000010001001111010111100111110101110002211112111212211122112112221222112211121111121111221221112121211221111121111111111111111", "positions_angstrom": [[4.905, 9.244, 10.696], [9.493, 0.479, 10.923], [0.738, 6.454, 10.927], [5.177, 0.056, 6.992], [10.236, 8.836, 7.378], [8.065, 0.122, 8.691], [3.098, 3.761, 12.203], [1.854, 10.134, 10.416], [6.15, 1.07, 12.7], [1.141, 4.42, 7.772], [4.697, 5.555, 5.811], [2.124, 3.858, 10.932], [9.55, 1.453, 15.627], [2.021, 5.082, 5.407], [1.091, 3.98, 6.205], [1.691, 7.618, 11.534], [4.662, 9.0, 12.273], [6.965, 6.523, 6.955], [8.987, 9.913, 9.809], [6.017, 4.57, 9.755], [1.027, 6.46, 9.342], [5.476, 10.496, 8.555], [7.493, 4.245, 10.14], [4.266, 1.364, 6.593], [8.49, 2.088, 6.962], [3.159, 6.142, 5.937], [2.283, 10.496, 5.621], [5.216, 0.233, 10.104], [0.94, 4.888, 11.408], [10.214, 1.825, 12.887], [5.445, 5.996, 10.443], [9.384, 10.019, 6.582], [2.674, 8.983, 6.135], [4.204, 9.258, 6.713], [2.622, 1.268, 6.605], [8.585, 3.684, 6.618], [8.774, 4.814, 7.799], [2.877, 6.382, 7.524], [2.346, 1.048, 9.784], [6.706, 0.15, 6.386], [2.934, 7.616, 5.253], [1.292, 8.655, 6.967], [0.634, 9.799, 12.658], [8.154, 0.487, 7.113], [1.854, 2.555, 6.027], [8.171, 8.862, 10.726], [2.864, 4.625, 9.696], [4.915, 7.461, 12.651], [5.08, 3.457, 10.54], [9.471, 7.399, 7.185], [4.708, 3.564, 12.093], [7.084, 4.106, 6.028], [7.332, 6.752, 12.053], [9.843, 0.272, 12.539], [6.366, 0.917, 11.056], [3.14, 9.392, 12.679], [10.009, 3.853, 5.772], [5.543, 4.683, 8.175], [5.5, 10.113, 13.079], [8.039, 6.807, 9.327], [8.285, 7.249, 10.837], [5.465, 4.849, 12.798], [1.814, 9.222, 11.763], [2.164, 1.002, 8.165], [5.777, 6.25, 12.0], [2.068, 5.464, 8.588], [1.615, 2.387, 10.413], [3.889, 1.154, 10.22], [4.993, 2.214, 12.931], [8.352, 6.4, 7.817], [6.032, 5.204, 6.701], [10.206, 9.215, 8.958], [8.941, 3.58, 22.239], [1.436, 10.44, 21.62], [9.361, 0.351, 18.306], [6.264, 10.031, 15.449], [4.176, 8.934, 16.652], [9.335, 6.965, 18.181], [2.878, 8.84, 22.069], [8.781, 9.229, 16.162], [7.365, 3.804, 17.544], [8.648, 8.902, 18.235], [9.52, 8.924, 23.884], [5.448, 3.973, 20.972], [1.466, 1.845, 23.545], [2.647, 1.804, 21.882], [5.687, 10.564, 17.426], [4.488, 5.867, 20.937], [5.476, 7.137, 16.727], [3.695, 3.622, 22.035], [8.253, 1.661, 22.035], [0.154, 0.363, 19.9], [7.523, 9.106, 20.116], [6.377, 4.996, 22.78], [5.494, 0.347, 20.934], [9.732, 3.716, 18.229], [9.332, 7.274, 21.998], [6.779, 7.987, 23.81], [5.503, 6.86, 22.859], [4.187, 1.375, 17.023], [9.446, 10.415, 21.744], [1.071, 3.796, 21.746], [1.547, 8.892, 23.699], [6.333, 2.25, 21.543], [4.016, 1.633, 20.252], [0.193, 7.166, 23.459], [1.29, 7.056, 21.76], [1.486, 2.02, 20.07], [5.881, 7.889, 19.782], [1.932, 5.407, 19.984], [1.459, 5.271, 23.768], [3.062, 1.969, 18.553], [9.314, 2.005, 20.226], [6.63, 8.714, 17.794], [8.154, 2.114, 18.337], [6.667, 6.576, 15.386], [8.286, 5.484, 22.0], [6.52, 6.363, 18.447], [0.561, 3.816, 19.698], [4.243, 7.286, 18.678], [0.578, 7.113, 19.735], [2.59, 5.416, 22.06], [0.078, 3.628, 23.44], [-0.227, 8.91, 19.608], [7.949, 8.783, 22.405], [9.462, 1.663, 23.727], [2.904, 8.831, 18.275], [9.785, 5.435, 20.223], [6.957, 7.058, 21.374], [6.946, 10.577, 22.403], [3.521, 5.376, 18.603], [9.482, 5.454, 23.78], [9.761, 4.351, 14.856], [4.963, 8.632, 21.622], [7.338, 4.537, 20.313], [1.725, 2.734, 15.105], [3.508, 7.007, 23.12], [3.874, 0.264, 22.307], [7.298, 1.239, 16.734], [1.939, 10.667, 18.45], [8.182, 5.239, 18.643], [4.569, 3.804, 19.113], [2.079, 3.728, 18.12], [0.254, 10.513, 23.333], [3.82, 10.46, 14.955], [8.009, 10.679, 15.234], [8.814, 9.978, 13.486], [7.338, 1.494, 13.656], [8.946, 2.885, 10.951], [4.738, 9.752, 19.235], [0.521, 5.384, 16.611], [1.657, 7.199, 17.992], [9.749, 6.836, 11.353], [3.718, 3.559, 15.686], [4.12, 5.586, 16.708], [6.572, 1.095, 19.131], [7.423, 4.418, 15.309], [8.289, 7.649, 14.367], [-0.006, 2.696, 14.63], [2.393, 8.437, 20.187]]}, "run_times": ["melt and quench of 2 cells with the learned potential PET-MAD, 64 runs (160 atoms): 1,994 to 6,026 s each on 4 vCPUs (AMD EPYC, Intel Xeon).", "r²SCAN relaxation, 127 runs (160 atoms): 106 to 1,113 s each on 16 vCPUs (AMD EPYC, Intel Xeon).", "HSE06 single point, 4 runs (160 atoms): 590 to 739 s each on 16 vCPUs (AMD EPYC, Intel Xeon)."]}